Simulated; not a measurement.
{"formula": "RbTa(AsO4)2", "space_group": "C2/m", "property": "Bader charges", "method": {"name": "r²SCAN, with Bader's analysis of the density", "program": "our DFT code", "known_error": "In our tests on over 100 crystals, our DFT code's and VASP's mean charges of an element differed by 0.01 e in the median, and by about 0.3 e at most, in perchlorates, where our DFT code's match a calculation with all the electrons."}, "notes": ["Sites are numbered by element in the order of the structure's list, and are given only where an element's atoms differ by 0.05 e or more.", "A Bader charge is not an oxidation state: in a salt it's usually smaller, and in an alloy it also counts how the atoms share the space.", "Our own script averages the atoms' charges, and gives any maximum of the density on a bond between two like atoms of a non-metal or metalloid to those atoms.", "The values leave out spin–orbit coupling.", "The remaining notes are on the crystal's structure and ground state.", "In a wide-gap oxide of Ti, V, Nb, Ta, Mo or W, the gap in r²SCAN is typically 0 to 15% below the measured edge of absorption, by our tests."], "structure": {"cell": {"a": 8.721, "b": 5.465, "c": 8.485, "beta": 94.25}, "sites": [["Rb", "2a", 0, 0, 0], ["Ta", "2c", 0, 0, 0.5], ["As", "4i", 0.365, 0, 0.7036], ["O", "4i", 0.2203, 0, 0.5569], ["O", "4i", 0.3141, 0, 0.8838], ["O", "8j", 0.025, 0.2522, 0.3365]], "relaxed_in": "r²SCAN", "starting_structure": "a calculated one, made by putting other elements into a structure from the Materials Project or the Crystallography Open Database and relaxing it with the learned potential PET-OMat"}, "values": {"mean_charges_e": {"Rb": 0.91, "Ta": 3.13, "As": 2.87, "O": -1.22}, "charges_of_unlike_sites_e": {"O1": -1.23, "O2": -1.17, "O3": -1.25}, "mean_basin_volumes_Å3": {"Rb": 27.6, "Ta": 8.9, "As": 8.1, "O": 17.2}}, "ground_state": {"method": "r²SCAN", "program": "our DFT code", "energy_above_hull_meV_per_atom": 0, "magnetic_order": "none"}, "notes_on_the_results": {"notes": ["The basins leave out 6% of the cell, where the density is under 0.001 electrons per bohr³."]}, "run_times": {"this_property": ["Our DFT code, r²SCAN single point with Bader charges (12 atoms, 196 k-points): 24 s on 4 vCPUs (Intel Xeon)."]}}